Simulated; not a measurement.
{"formula": "KAsP2S6", "space_group": "P2_1", "property": "spin–orbit splittings at the band edges", "method": {"name": "r²SCAN with spin–orbit coupling", "program": "dft", "known_error": "In our tests on 11 semiconductors with no atom heavier than tellurium, r²SCAN's split-off energies were typically 5% under the measured ones (in Carrier and Wei, arXiv:cond-mat/0403409), while its gaps are usually too narrow, and its spin splittings have had only one test against measurement (Sakano et al., arXiv:1205.3005)."}, "notes": ["The bands, and so the gap, were made self-consistent with spin–orbit coupling, with no atom moved.", "Coordinates of k are in the reciprocal axes of the conventional cell.", "The remaining notes are on the crystal's structure and ground state.", "The gap in r²SCAN+rVV10 is typically 20 to 30% too narrow, by our tests."], "structure": {"cell": {"a": 6.462, "b": 7.776, "c": 9.672, "beta": 92.86}, "sites": [["K", "2a", 0.1819, 0, 0.0127], ["As", "2a", 0.3536, 0.3284, 0.4839], ["P", "2a", 0.1849, 0.705, 0.3288], ["P", "2a", 0.2993, 0.494, 0.1953], ["S", "2a", 0.0816, 0.2898, 0.7536], ["S", "2a", 0.0945, 0.3068, 0.2226], ["S", "2a", 0.1702, 0.5827, 0.521], ["S", "2a", 0.3418, 0.5872, 0.0101], ["S", "2a", 0.396, 0.9067, 0.3382], ["S", "2a", 0.4344, 0.9336, 0.6834]], "relaxed_in": "r²SCAN+rVV10", "starting_structure": "a guess, made by putting other elements into another crystal's structure, and relaxing or resizing it with learned potentials"}, "values": {"r²SCAN_gap_without_the_coupling_eV": 2.51, "r²SCAN_gap_with_the_coupling_eV": 2.51, "valence_top_at": "near k = (0.48, 0, −0.02)", "conduction_bottom_at": "near k = (0.48, 0, −0.02)", "valence_spin_splitting_meV": 4, "valence_spin_splitting_coefficient_α_eV_Å": 0.08, "conduction_spin_splitting_meV": 3, "conduction_spin_splitting_coefficient_α_eV_Å": 0.08}, "ground_state": {"method": "r²SCAN+rVV10", "program": "dft", "energy_above_hull_meV_per_atom": 0, "magnetic_order": "none"}, "notes_on_the_results": {"notes": ["Without the coupling, neither edge is a threefold level that lies clear of the other bands, so no split-off energy is given.", "Spins at the valence edge: the band's two branches lie 4.0 meV apart. The edge lies 0.025 Å⁻¹ from the zone-boundary point k = (0.5, 0, 0), where time reversal makes them meet, and 1.2 meV higher than the band there. Near that point they part by 2αk, with a linear coefficient α of 0.08 eV Å roughly along [2 0 1] and next to nothing across it. The spins keep mostly to one axis, along [1 0 −2]. Their component along it makes up 97% of their squared length, with each direction of k weighted by its splitting squared. Rashba's pattern makes up 35% of the spins' squared length, with the same weights.", "Spins at the conduction edge: the band's two branches lie 3.2 meV apart. The edge lies 0.025 Å⁻¹ from the zone-boundary point k = (0.5, 0, 0), where time reversal makes them meet, and under 1 meV lower than the band there. Near that point they part by 2αk, with a linear coefficient α of 0.08 eV Å roughly along [1 0 0], 0.06 along [0 1 0], and next to nothing at right angles to both. The spins mix Rashba's pattern with Dresselhaus's. Their component along any one axis makes up at most 59% of their squared length, with each direction of k weighted by its splitting squared. Rashba's pattern makes up 22% of the spins' squared length, with the same weights."]}, "run_times": {"this_property": ["r²SCAN single point (20 atoms, 24 k-points): 10 s on 4 vCPUs (AMD EPYC).", "r²SCAN single point (20 atoms, 80 k-points): 6 s on 16 vCPUs (AMD EPYC).", "r²SCAN single point with band energies, 2 runs (20 atoms, 24 k-points): 6 s (bands at 17 k-points) and 23 s (bands at 73 k-points) on 16 vCPUs.", "r²SCAN+SOC single point with band energies (20 atoms, 24 k-points, with a search for the band edges over many further k-points): 2.7 min on 16 vCPUs (Intel Xeon).", "Together these used 53 vCPU-minutes."]}}